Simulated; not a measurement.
{"formula": "Rb2TcS3", "space_group": "C2/m", "property": "relaxed structure and formation energy", "method": {"name": "r²SCAN+rVV10", "program": "dft"}, "notes": ["A learned potential took the relaxation's first steps, and DFT finished it. No distortion of lower symmetry was looked for, except any that an order of spins or orbitals brings, so the crystal may be unstable against one.", "The hull is built from a list of measured and predicted phases of these elements, in the same method. Most of those were relaxed by a learned potential and then loosely by DFT, which in a few left the potential's cell as it was.", "In our tests the cohesive energies of 22 transition metals missed by 0.4 eV per atom on average, and a compound carries its elements' errors in proportion.", "The density takes Tc's mass number as 98.", "A label such as Rb1 counts that element's sites, in the structure's order.", "The formation energy is relative to bcc Rb, hcp Tc and orthorhombic S₈.", "Our list of phases has no other structure of this formula, so none was compared.", "Technetium has no stable isotope, so this crystal is radioactive.", "Its gap is called direct or indirect in the zone of the magnetic cell, which is twice as large as the crystal's primitive cell and folds its bands.", "Without a U, the gap in r²SCAN+rVV10 of a compound with moments on an open d shell can be several times too narrow.", "r²SCAN+rVV10 can choose the wrong magnetic order, or give one to a crystal that really has none."], "values": {"formation_energy_eV_per_atom": -1.004, "energy_above_hull_meV_per_atom": 82, "cohesive_energy_eV_per_atom": 3.93, "band_gap_eV": 0.34, "gap_is_direct": false, "least_direct_gap_eV": 0.39, "density_g_per_cm3": 3.38, "volume_Å3_per_atom": 29.86, "magnetic_order": "antiferromagnetic", "kind_of_order_is_decided_in_this_method": true, "net_moment_μB_per_formula_unit": 0.0, "dimensions_of_bonding": 3, "is_polar": false, "nearest_neighbours_Å": {"Tc–S": 2.21, "Rb–S": 3.25}, "neighbours": {"Rb1": "7 S at 3.25 to 3.45 Å", "Rb2": "7 S at 3.38 to 3.64 Å", "Tc": "4 S (2 at 2.21 and 2 at 2.29 Å) and 1 Tc at 2.87 Å [TcS₄ tetrahedron, angles 102 to 114°]", "S1": "2 Tc at 2.29 Å (78° apart) and 4 Rb (2 at 3.43 and 2 at 3.64 Å)", "S2": "1 Tc at 2.21 Å and 5 Rb at 3.25 to 3.45 Å", "S3": "1 Tc at 2.21 Å and 5 Rb at 3.34 to 3.45 Å"}, "shortest_distances_of_other_pairs_Å": {"Rb–Tc": 3.97}, "lowest_mixture_of_other_formulas": [{"formula": "Rb3TcS4", "space_group": "Pnma", "share_of_atoms": 0.606, "formation_energy_eV_per_atom": -1.108, "structure_is_by_analogy": true}, {"formula": "Rb5Tc3S7", "space_group": "Imm2", "share_of_atoms": 0.227, "formation_energy_eV_per_atom": -1.088, "structure_is_from": "the Materials Project"}, {"formula": "Rb2Tc3S6", "space_group": "C2/c", "share_of_atoms": 0.167, "formation_energy_eV_per_atom": -1.004, "structure_is_by_analogy": true}], "energy_above_that_mixture_meV_per_atom": 82}, "structure": {"cell": {"a": 13.234, "b": 6.865, "c": 9.607, "beta": 124.81}, "sites": [["Rb", "4i", 0.0842, 0, 0.3646], ["Rb", "4i", 0.2957, 0, 0.1844], ["Tc", "4i", 0.3914, 0, 0.8299], ["S", "4g", 0, 0.24, 0], ["S", "4i", 0.2051, 0, 0.7764], ["S", "4i", 0.3913, 0, 0.5998]], "relaxed_in": "r²SCAN+rVV10", "before_relaxation": {"source": "a calculated one from the Open Quantum Materials Database", "space_group": "C2/m", "cell": {"a": 13.616, "b": 6.895, "c": 9.828, "beta": 125.96}, "sites": [["Rb", "4i", 0.0851, 0, 0.367], ["Rb", "4i", 0.3044, 0, 0.1898], ["Tc", "4i", 0.3941, 0, 0.8387], ["S", "4g", 0, 0.2389, 0], ["S", "4i", 0.2082, 0, 0.7799], ["S", "4i", 0.3894, 0, 0.6079]]}}, "notes_on_the_results": {"notes": ["Through its 4 S, Tc shares an edge with 1 Tc. That count leaves out Rb."], "on_the_method": {"known_error": "On compounds with a large volume per atom in our tests, it missed measured formation enthalpies by 0.06 eV per atom and volumes by 1.7% on average. Its competing phases and elements may have used any of our builds. Put on one zero, their energies agreed within 0.13 meV per atom in nine of ten, but about one magnetic run in fifty ended in another state."}}, "run_times": {"relaxation_and_ground_state": ["The learned potential PET-MAD, first guess at the structure, which DFT may not use (12 atoms): 19 s on 4 vCPUs (AMD EPYC).", "r²SCAN+rVV10 single point (12 atoms, 30 k-points, spin-polarised): 16 s on 4 vCPUs (Intel Xeon).", "r²SCAN+rVV10 single point, 17 runs: from 7 s (12 atoms, 100 k-points, light settings) to 8.3 min (24 atoms, 144 k-points, spin-polarised) on 16 vCPUs, summing to 13 min.", "r²SCAN+rVV10 relaxation, 5 runs (spin-polarised): from 38 s (12 atoms, 108 k-points, 6 steps) to 2.6 min (24 atoms, 36 k-points, 4 steps) on 16 vCPUs (Intel Xeon), summing to 6.9 min.", "r²SCAN+rVV10 relaxation, 3 runs (24 atoms, spin-polarised): from 4.4 min (72 k-points, 2 steps) to 11 min (36 k-points, 5 steps) on 32 vCPUs (Intel Xeon), summing to 21 min.", "r²SCAN+rVV10 relaxation (12 atoms, 108 k-points, spin-polarised, 8 steps): 31 min on 4 vCPUs (Intel Xeon).", "r²SCAN+rVV10 single point, 5 runs (24 atoms, spin-polarised): from 2.8 min (72 k-points) to 11 min (144 k-points) on 32 vCPUs (Intel Xeon), summing to 30 min.", "r²SCAN+rVV10 single point, 2 runs (spin-polarised, light settings): 88 s (24 atoms, 54 k-points) and 1.8 min (12 atoms, 100 k-points) on 4 vCPUs (Intel Xeon).", "r²SCAN+rVV10 single point, 11 runs (spin-polarised): from 26 s (12 atoms, 120 k-points, light settings) to 2.7 min (24 atoms, 50 k-points, light settings) on 4 vCPUs (Intel Xeon), summing to 13 min.", "r²SCAN+rVV10 single point, 4 runs (24 atoms, spin-polarised): from 25 s to 84 s (both of those: 72 k-points) on 16 vCPUs (Intel Xeon), summing to 3.2 min.", "r²SCAN+rVV10 relaxation, 3 runs (spin-polarised): from 23 s (24 atoms, 36 k-points, 5 steps) to 49 s (12 atoms, 108 k-points, 6 steps) on 16 vCPUs (Intel Xeon), summing to 1.8 min.", "r²SCAN+rVV10 single point with band energies, 3 runs (24 atoms, 72 k-points, spin-polarised): from 44 s (bands at 30 k-points) to 2.6 min (bands at 118 k-points) on 16 vCPUs (Intel Xeon), summing to 4.5 min.", "Together these used 39 vCPU-hours."]}}